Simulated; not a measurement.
{"formula": "Mn5Al8", "space_group": "R3m", "property": "relaxed structure and formation energy", "method": {"name": "r²SCAN", "program": "dft", "known_error": "On magnetic metals in our tests, it missed measured formation enthalpies by 0.08 eV per atom and volumes by 2% on average."}, "notes": ["A learned potential took the relaxation's first steps, and DFT finished it. No distortion of lower symmetry was looked for, except any that an order of spins or orbitals brings, so the crystal may be unstable against one.", "The hull is built from a list of measured and predicted phases of these elements, in the same method. Most of those were relaxed by a learned potential and then loosely by DFT, which in a few left the potential's cell as it was.", "In our tests the cohesive energies of 22 transition metals missed by 0.4 eV per atom on average, and a compound carries its elements' errors in proportion.", "The states at the Fermi level are averaged over about 0.1 eV.", "A label such as Mn1 counts that element's sites, in the structure's order.", "The formation energy is relative to antiferromagnetic δ-Mn (lower in r²SCAN than its usual form) and fcc Al.", "A real form can lie above another if it is made at high pressure or temperature. DFT can also misrank two forms, as r²SCAN puts rutile above anatase, and hcp Co above bcc.", "r²SCAN can give a metal moments that are too large, or that the real one lacks, and can choose the wrong order.", "r²SCAN's large moments on Mn made several metals' volumes over 5% too large in our tests."], "caution": "Some of these results are doubtful; see the notes after them.", "values": {"formation_energy_eV_per_atom": -0.18, "energy_above_hull_meV_per_atom": 107, "cohesive_energy_eV_per_atom": 3.63, "band_gap_eV": 0.0, "states_at_fermi_level_per_eV_per_atom": 0.41, "unenhanced_sommerfeld_coefficient_mJ_per_K2_per_mol_of_atoms": 0.96, "density_g_per_cm3": 4.33, "volume_Å3_per_atom": 14.47, "magnetic_order": "ferrimagnetic", "kind_of_order_is_decided_in_this_method": true, "net_moment_μB_per_formula_unit": 3.65, "dimensions_of_bonding": 3, "is_polar": true, "nearest_neighbours_Å": {"Mn–Mn": 2.52, "Mn–Al": 2.54}, "neighbours": {"Mn1": "9 Mn (3 at 2.52, 3 at 2.65 and 3 at 2.71 Å) and 3 Al at 2.60 Å [icosahedron]", "Mn2": "6 Mn (1 at 2.52, 3 at 2.75 and 2 at 3.02 Å) and 6 Al at 2.54 to 2.68 Å", "Mn3": "8 Al at 2.57 to 2.74 Å and 4 Mn (1 at 2.71, 1 at 2.75 and 2 at 2.84 Å) [distorted icosahedron]", "Mn4": "7 Al at 2.58 to 2.80 Å and 5 Mn (1 at 2.65, 2 at 2.75 and 2 at 2.84 Å)", "Al1": "3 Mn at 2.54 Å and 9 Al (3 at 2.68, 3 at 2.70 and 3 at 2.71 Å) [icosahedron]", "Al2": "3 Mn (1 at 2.59, 1 at 2.68 and 1 at 2.74 Å) and 10 Al at 2.59 to 3.20 Å", "Al3": "4 Mn (1 at 2.57, 2 at 2.66 and 1 at 2.80 Å) and 9 Al at 2.59 to 3.22 Å", "Al4": "4 Mn (3 at 2.58 and 1 at 2.60 Å) and 8 Al at 2.69 to 2.91 Å [distorted icosahedron]", "Al5": "5 Mn at 2.59 to 2.70 Å and 8 Al at 2.69 to 3.22 Å"}, "lowest_mixture_of_other_formulas": [{"formula": "Mn3Al5", "space_group": "I4/mmm", "share_of_atoms": 0.923, "formation_energy_eV_per_atom": -0.283, "structure_is_from": "Alexandria"}, {"formula": "MnAl", "space_group": "P4/mmm", "share_of_atoms": 0.077, "formation_energy_eV_per_atom": -0.324, "structure_is_from": "the Materials Project"}], "energy_above_that_mixture_meV_per_atom": 107}, "measured": ["Measured: formation enthalpy -40.8 kcal/mol, or -0.136 eV/atom (298 K).", "Measured: formation enthalpy -40.8 kcal/mol (298 K)."], "structure": {"cell": {"a": 12.851, "c": 7.891}, "sites": [["Mn", "3a", 0, 0, 0], ["Mn", "9b", 0.0784, 0.9216, 0.77], ["Mn", "9b", 0.1162, 0.8838, 0.1019], ["Mn", "9b", 0.2153, 0.7847, 0.6256], ["Al", "3a", 0, 0, 0.536], ["Al", "9b", 0.1175, 0.8825, 0.4488], ["Al", "9b", 0.2152, 0.7848, 0.2704], ["Al", "9b", 0.2613, 0.7387, 0.9252], ["Al", "18c", 0.0009, 0.3766, 0.5301]], "relaxed_in": "r²SCAN", "before_relaxation": {"source": "a calculated one from the Materials Project", "space_group": "R3m", "cell": {"a": 12.602, "c": 7.69}, "sites": [["Mn", "3a", 0, 0, 0], ["Mn", "9b", 0.0706, 0.9294, 0.7794], ["Mn", "9b", 0.1156, 0.8844, 0.1014], ["Mn", "9b", 0.2196, 0.7804, 0.6172], ["Al", "3a", 0, 0, 0.5384], ["Al", "9b", 0.1183, 0.8817, 0.4683], ["Al", "9b", 0.214, 0.786, 0.2766], ["Al", "9b", 0.2601, 0.7399, 0.9254], ["Al", "18c", 0.0068, 0.3871, 0.5154]]}}, "notes_on_the_results": {"notes": ["Another structure of this formula, one built by analogy with a form of Fe₅Al₈, in space group I-43m, lies 95 meV per atom below the crystal. That structure has a formation energy of −0.275 eV per atom and 14.2 Å³ per atom, and is listed with 26 atoms in its primitive cell. On its own mesh of k-points, that structure's gap is zero in r²SCAN (a full calculation may find another magnetic order).", "The relaxed crystal is itself among the listed phases, one from the Materials Project, and the Materials Project or the COD lists a sample in its space group.", "A non-collinear magnetic order, of which none was calculated, is likely to be lower.", "In its magnetic order, a distortion strains the crystal by up to 0.8% and shifts atoms by up to 0.05 Å, which is averaged out in the structure that is given."]}, "run_times": {"relaxation_and_ground_state": ["The learned potential PET-OMat, first guess at the structure, which DFT may not use (26 atoms): 9 s on 4 vCPUs (AMD EPYC).", "r²SCAN single point (26 atoms, 3×3×3 k-mesh, spin-polarised): 3.4 min on 4 vCPUs (AMD EPYC).", "r²SCAN single point, 87 runs (spin-polarised): from 24 s (26 atoms, 160 k-points, light settings) to 4.5 min (52 atoms, 128 k-points) on 16 vCPUs, summing to 2.3 h.", "r²SCAN relaxation, 5 runs (spin-polarised): from 5.3 min (26 atoms, 5×5×5 k-mesh, 6 steps) to 13 min (26 atoms, 5×5×5 k-mesh, 7 steps) on 16 vCPUs, summing to 39 min.", "r²SCAN single point with band energies (26 atoms, 256 k-points, bands at 183 k-points, spin-polarised): 7.5 min on 16 vCPUs (AMD EPYC).", "Together these used 49 vCPU-hours."]}}